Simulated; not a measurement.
{"formula": "Cs2Cu(SeO3)2", "space_group": "C2/m", "property": "relaxed structure and formation energy", "method": {"name": "r²SCAN", "program": "dft", "known_error": "On oxides and halides in our tests, it missed measured formation enthalpies by 0.07 eV per atom and volumes by 1% on average. Its competing phases and elements may have used any of our builds. Put on one zero, their energies agreed within 0.13 meV per atom in nine of ten, but about one magnetic run in fifty ended in another state."}, "notes": ["A learned potential took the relaxation's first steps, and DFT finished it. No distortion of lower symmetry was looked for, except any that an order of spins or orbitals brings, so the crystal may be unstable against one.", "The hull is built from a list of measured and predicted phases of these elements, in the same method. Most of those were relaxed by a learned potential and then loosely by DFT, which in a few left the potential's cell as it was.", "In our tests the cohesive energies of 22 transition metals missed by 0.4 eV per atom on average, and a compound carries its elements' errors in proportion.", "A label such as O1 counts that element's sites, in the structure's order.", "The formation energy is relative to bcc Cs, fcc Cu, trigonal Se and O₂ molecules.", "Our list of phases has no other structure of this formula, so none was compared.", "r²SCAN binds monovalent Cu in oxides too weakly against divalent Cu and the metal, by about 0.1 eV for each Cu atom in our test against measurement. So it makes Cu₂O unstable against CuO and Cu, though the real one is stable.", "Its gap is called direct or indirect in the zone of the magnetic cell, which is twice as large as the crystal's primitive cell and folds its bands.", "r²SCAN can choose the wrong magnetic order, or give one to a crystal that really has none."], "caution": "Some of these results are doubtful; see the notes after them.", "structure": {"cell": {"a": 13.709, "b": 5.309, "c": 7.614, "beta": 122.01}, "sites": [["Cs", "4i", 0.1996, 0, 0.7135], ["Cu", "2a", 0, 0, 0], ["Se", "4i", 0.4738, 0, 0.7069], ["O", "4i", 0.383, 0, 0.1485], ["O", "8j", 0.0738, 0.2453, 0.2206]], "relaxed_in": "r²SCAN", "before_relaxation": {"source": "a calculated one from the Alexandria database", "space_group": "C2/m", "cell": {"a": 13.981, "b": 5.401, "c": 7.749, "beta": 121.82}, "sites": [["Cs", "4i", 0.2059, 0, 0.7181], ["Cu", "2a", 0, 0, 0], ["Se", "4i", 0.4775, 0, 0.7082], ["O", "4i", 0.3799, 0, 0.1526], ["O", "8j", 0.0703, 0.2441, 0.2206]]}}, "values": {"formation_energy_eV_per_atom": -1.205, "energy_above_hull_meV_per_atom": 53, "cohesive_energy_eV_per_atom": 3.69, "band_gap_eV": 1.25, "gap_is_direct": false, "least_direct_gap_eV": 1.3, "density_g_per_cm3": 4.12, "volume_Å3_per_atom": 21.36, "magnetic_order": "antiferromagnetic", "kind_of_order_is_decided_in_this_method": true, "net_moment_μB_per_formula_unit": 0.0, "dimensions_of_bonding": 3, "is_polar": false, "nearest_neighbours_Å": {"Se–O": 1.67, "Cu–O": 1.93, "Cs–O": 2.91}, "neighbours": {"Cs": "7 O at 2.91 to 3.45 Å and 3 Se (1 at 3.79 and 2 at 3.86 Å) [2 more Se at 4.06 Å]", "Cu": "4 O at 1.93 Å [CuO₄ square, angles 85 to 95°]", "Se": "3 O (1 at 1.67 and 2 at 1.71 Å) and 3 Cs (1 at 3.79 and 2 at 3.86 Å)", "O1": "1 Se at 1.67 Å and 3 Cs (1 at 2.91 and 2 at 3.27 Å)", "O2": "1 Se at 1.71 Å, 1 Cu at 1.93 Å (Se–O–Cu 134°) and 2 Cs at 3.17 and 3.45 Å"}, "lowest_mixture_of_other_formulas": [{"formula": "Cs2Se2O5", "space_group": "Pbca", "share_of_atoms": 0.818, "formation_energy_eV_per_atom": -1.366, "structure_is_by_analogy": true}, {"formula": "CuO", "space_group": "C2/c", "share_of_atoms": 0.182, "formation_energy_eV_per_atom": -0.771, "structure_is_from": "the Materials Project"}], "energy_above_that_mixture_meV_per_atom": 53}, "notes_on_the_results": {"notes": ["Through its 4 O, Cu shares corners with 4 Se. Through its 3 O, Se shares corners with 2 Cu. That count leaves out Cs.", "Without a U, the gap in r²SCAN of a compound with moments on an open d shell can be several times too narrow."]}, "run_times": {"relaxation_and_ground_state": ["The learned potential PET-MAD, first guess at the structure, which DFT may not use (11 atoms): 14 s on 4 vCPUs (AMD EPYC).", "r²SCAN single point, 8 runs: from 6 s (11 atoms, 36 k-points, light settings) to 23 s (11 atoms, 45 k-points, spin-polarised) on 4 vCPUs (Intel Xeon), summing to 1.7 min.", "r²SCAN single point, 6 runs (spin-polarised): from 7 s (22 atoms, 18 k-points, light settings) to 24 s (22 atoms, 98 k-points) on 16 vCPUs (Intel Xeon), summing to 78 s.", "r²SCAN relaxation (11 atoms, 45 k-points, spin-polarised, 6 steps): 13 s on 16 vCPUs (Intel Xeon).", "r²SCAN single point with band energies, 3 runs (22 atoms, 98 k-points, spin-polarised): from 36 s (bands at 34 k-points) to 68 s (bands at 78 k-points) on 16 vCPUs (Intel Xeon), summing to 2.7 min.", "Together these used 76 vCPU-minutes."]}}